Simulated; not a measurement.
{"formula": "Y3Zr3RuBi2", "space_group": "P-62m", "property": "Mössbauer parameters", "of": {"nucleus": "99Ru"}, "method": {"name": "r²SCAN+rVV10", "program": "dft", "known_error": "In our tests its isomer shifts missed 11 measured ones by 0.06 mm/s on average, of a range of 1.9."}, "notes": ["The parameters are for atoms at rest. Velocities are for the γ ray of 89.4 keV. The coupling is eQVzz, for the excited level's tabulated quadrupole moment Q of +231 mb (Stone, IAEA, INDC(NDS)-0833, 2021).", "The hyperfine field rests on the calculated magnetic order, leaves out its orbital and dipolar parts, which can be as large, and isn't given as a value. In our tests on two oxides, with parallel spins, it was 0.9 and 2.9 times the measured one.", "The isomer shift is against Ru metal, from the density at the nucleus by a straight line that is fitted to the measured shifts of 11 sites. Four of those are complex ions, which we calculated in salts of our own choice. We haven't compared this nucleus's calculated couplings with measured ones.", "Spin–orbit coupling is left out, which can move the gradients at and beside Bi. In our tests it moved some heavy elements' by next to nothing, and Bi's in Bi₂Se₃ by over half.", "The gradients are those of the magnetic state, whose order, uneven filling of the orbitals or slight distortion can give a site a gradient or an asymmetry that the structure's symmetry forbids."], "caution": "The crystal's structure or ground state is in some doubt; see the notes after the results.", "structure": {"cell": {"a": 8.043, "c": 4.077}, "sites": [["Y", "3f", 0.3978, 0, 0], ["Zr", "3g", 0.7735, 0, 0.5], ["Ru", "1a", 0, 0, 0], ["Bi", "2d", "1/3", "2/3", 0.5]], "relaxed_in": "r²SCAN+rVV10", "starting_structure": "a calculated one from the Open Quantum Materials Database"}, "values": {"sites": {"Ru": {"isomer_shift_mm_per_s": 0.3, "quadrupole_coupling_mm_per_s": 0.28, "Vzz_1e21_V_per_m2": 3.65, "asymmetry": 0, "Vzz_axis": "along c", "contact_hyperfine_field_T": null}}}, "ground_state": {"method": "r²SCAN+rVV10", "program": "dft", "energy_above_hull_meV_per_atom": 97, "magnetic_order": "ferromagnetic"}, "notes_on_the_results": {"notes": ["At Ru the calculation gives a contact hyperfine field of −7.0 T, counted as positive along the crystal's net spin moment.", "By Löwdin's projections, Ru's d orbitals hold 7.33 electrons, and dxy + dx²−y² − (dxz + dyz)/2 − dz² is +0.10, with z along the axis of Vzz. These counts move charge from anions to cations, so they compare only between sites with like neighbours, and to about 0.03 electron. A positive imbalance makes Vzz more positive, but uneven p orbitals, which aren't counted, often outweigh it.", "The remaining notes are on the crystal's structure and ground state.", "DFT often gives a metal weak moments that the real one lacks, so this one's may not be real."]}, "run_times": {"this_property": ["r²SCAN+rVV10 single point with electric field gradients, 2 runs (9 atoms, spin-polarised): 77 s (1,024 k-points) and 98 s (2,000 k-points) on 16 vCPUs (AMD EPYC).", "r²SCAN+rVV10 single point (9 atoms, 432 k-points, spin-polarised): 45 s on 16 vCPUs (AMD EPYC).", "Together these used 59 vCPU-minutes."]}}